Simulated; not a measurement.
{"formula": "CsRbEu2Bi2", "space_group": "P4mm", "property": "relaxed structure and formation energy", "method": {"name": "r²SCAN+rVV10", "program": "our DFT code"}, "notes": ["A learned potential took the relaxation's first steps, and DFT finished it. No distortion of lower symmetry was looked for, except any that an order of spins or orbitals brings, so the crystal may be unstable against one.", "The values with spin–orbit coupling rest on a further run, with no atom moved and the spins started along c. All the others leave it out. In our tests on six compounds, our DFT code and VASP differed by 0.01 eV per atom on average in the coupling's effect on the formation energy.", "The hull is built from a list of measured and predicted phases of these elements, in the same method. Most of those were relaxed by a learned potential and then loosely by DFT, which in a few left the potential's cell as it was.", "Without spin–orbit coupling, which lowers free atoms of Tl, Pb, Bi and Po, the cohesive energy is too high.", "A label such as Bi1 counts that element's sites, in the structure's order.", "Our list of phases has no other structure of this formula, so none was compared.", "r²SCAN can make the volume of a compound of divalent Eu 5% too small.", "Its two gaps alone don't show whether spin–orbit coupling has inverted the bands.", "With spin–orbit coupling a gap in r²SCAN+rVV10 is usually too narrow, unless the bands are inverted, so it needn't be nearer the real one than the gap without.", "r²SCAN+rVV10 can choose the wrong magnetic order, or give one to a crystal that really has none."], "caution": "Some of these results are doubtful; see the notes after them.", "values": {"formation_energy_eV_per_atom": -0.835, "energy_above_hull_meV_per_atom": 17, "cohesive_energy_eV_per_atom": 2.75, "band_gap_eV": 0.29, "gap_is_direct": false, "least_direct_gap_eV": 0.3, "density_g_per_cm3": 5.65, "volume_Å3_per_atom": 46.03, "magnetic_order": "ferromagnetic", "kind_of_order_is_decided_in_this_method": false, "net_moment_μB_per_formula_unit": 14.0, "formation_energy_with_spin_orbit_eV_per_atom": -0.821, "band_gap_with_spin_orbit_eV": 0.08, "dimensions_of_bonding": 3, "is_polar": true, "nearest_neighbours_Å": {"Eu–Bi": 3.32, "Rb–Bi": 3.8, "Cs–Bi": 3.82}, "neighbours": {"Cs": "5 Bi (1 at 3.82 and 4 at 4.21 Å), 4 Eu at 4.28 Å and 4 Rb at 4.60 Å [1 more Bi at 5.03 Å]", "Rb": "5 Bi (1 at 3.80 and 4 at 4.21 Å), 4 Eu at 4.28 Å and 4 Cs at 4.60 Å [1 more Bi at 5.05 Å]", "Eu": "4 Bi at 3.32 Å, 4 Eu at 3.95 Å, 2 Cs at 4.28 Å and 2 Rb at 4.28 Å", "Bi1": "4 Eu at 3.32 Å, 1 Cs at 3.82 Å and 4 Rb at 4.21 Å", "Bi2": "4 Eu at 3.32 Å, 1 Rb at 3.80 Å and 4 Cs at 4.21 Å"}, "lowest_mixture_of_other_formulas": [{"formula": "CsRb2Bi", "space_group": "Fm-3m", "share_of_atoms": 0.333, "formation_energy_eV_per_atom": -0.526, "structure_is_from": "the Materials Project"}, {"formula": "CsEuBi", "space_group": "P4/nmm", "share_of_atoms": 0.25, "formation_energy_eV_per_atom": -0.862, "structure_is_from": "OQMD"}, {"formula": "Eu5Bi3", "space_group": "Pnma", "share_of_atoms": 0.222, "formation_energy_eV_per_atom": -1.081, "structure_is_by_analogy": true}, {"formula": "Eu4Bi3", "space_group": "I-43d", "share_of_atoms": 0.194, "formation_energy_eV_per_atom": -1.138, "structure_is_from": "the Materials Project"}], "energy_above_that_mixture_meV_per_atom": 17}, "structure": {"cell": {"a": 5.589, "c": 8.842}, "sites": [["Cs", "1a", 0, 0, 0], ["Rb", "1b", 0.5, 0.5, 0.2666], ["Eu", "2c", 0.5, 0, 0.6336], ["Bi", "1a", 0, 0, 0.4316], ["Bi", "1b", 0.5, 0.5, 0.8374]], "relaxed_in": "r²SCAN+rVV10", "before_relaxation": {"source": "a calculated one from the Open Quantum Materials Database", "space_group": "P4mm", "cell": {"a": 5.558, "c": 8.821}, "sites": [["Cs", "1a", 0, 0, 0], ["Rb", "1b", 0.5, 0.5, 0.2665], ["Eu", "2c", 0.5, 0, 0.6332], ["Bi", "1a", 0, 0, 0.4299], ["Bi", "1b", 0.5, 0.5, 0.8374]]}}, "notes_on_the_results": {"notes": ["The formation energy is relative to bcc Cs, bcc Rb, distorted bcc Eu (antiferromagnetic in r²SCAN+rVV10) and rhombohedral Bi.", "The Eu₅Bi₃ in the mixture lies 10 meV per atom below a measured form, which is in space group P6_3/mcm (COD 4002407).", "The magnetic order is undecided, since the lowest states are too close to rank with confidence.", "The band gap runs from the top of the valence bands at a point near k = (0.29, 0.29, 0.5) in the majority spin to the bottom of the conduction bands at Γ in the other. The least direct gap within one spin lies at M. r²SCAN puts europium's filled 4f states too high, so the real gap may be much wider than r²SCAN's. Here k is in the reciprocal axes of the conventional cell."], "on_the_method": {"known_error": "On compounds with a large volume per atom in our tests, it missed measured formation enthalpies by 0.06 eV per atom and volumes by 1.7% on average. Its competing phases and elements may have used any of our builds. Put on one zero, their energies agreed within 0.13 meV per atom in nine of ten, but about one magnetic run in fifty ended in another state."}}, "run_times": {"relaxation_and_ground_state": ["The learned potential PET-OMat, first guess at the structure, which DFT may not use (6 atoms): 7 s on 4 vCPUs (AMD EPYC).", "Our DFT code, r²SCAN+rVV10 single point, 8 runs (spin-polarised): from 20 s (6 atoms, 64 k-points, light settings) to 69 s (6 atoms, 256 k-points) on 4 vCPUs (Intel Xeon), summing to 4.5 min.", "Our DFT code, r²SCAN+rVV10 single point, 3 runs (spin-polarised, light settings): from 17 s (24 atoms, 16 k-points) to 28 s (12 atoms, 32 k-points) on 16 vCPUs (Intel Xeon), summing to 66 s.", "Our DFT code, r²SCAN+rVV10 relaxation, 4 runs (spin-polarised): from 13 s (6 atoms, 150 k-points, 2 steps) to 27 s (12 atoms, 100 k-points, 2 steps) on 16 vCPUs (Intel Xeon), summing to 85 s.", "Our DFT code, r²SCAN+rVV10 single point with band energies, 2 runs (6 atoms, 200 k-points, spin-polarised): 25 s (bands at 36 k-points) and 34 s (bands at 67 k-points) on 16 vCPUs (Intel Xeon).", "Our DFT code, r²SCAN+rVV10 single point with band energies, 2 runs (6 atoms, spin-polarised): 30 s (75 k-points, bands at 13 k-points) and 53 s (200 k-points, bands at 7 k-points) on 4 vCPUs (Intel Xeon).", "Our DFT code, r²SCAN+rVV10+SOC single point with band energies, 2 runs (6 atoms, 75 k-points): 20 s (bands at 13 k-points) and 20 s (with a search for the band edges over many further k-points) on 16 vCPUs (Intel Xeon).", "Together these used 91 vCPU-minutes."]}}